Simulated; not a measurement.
{"formula": "Ni4AuAl5", "space_group": "P4/mmm", "property": "orbital make-up of the electronic states", "method": {"name": "r²SCAN, with Löwdin's projections of the states", "program": "our DFT code", "known_error": "In our tests on 61 crystals, our DFT code and VASP agreed within 0.05 eV on a centre and 1 point on a share nine times in ten, but another choice of orbitals often changes a share by 10 to 60% of itself, and typically moves a centre by 0.1 eV, or by 0.3 for an early metal's d and 0.7 for a metal's p."}, "notes": ["Our DFT code projects the states on free atoms' orbitals, made orthogonal by Löwdin's method, and our own script averages over energy, so counts and shares are approximate.", "A shell's centre is the mean energy of the middle 80% of its filled states, over all its element's atoms, and its marks are the means around their 10% and 90% points. Its count includes its share of the bonds, so a formally empty shell has one too.", "Energies are from the Fermi level, and states are counted down to −12 eV, or −17 for Al 3p. A shell may have gaps between its marks, so its centre is a mean and needn't be a level. Weight in a distant band can pull a mark far out, and the centre too.", "Densities of states are of both spins, and are converged to about 5%, except beside narrow peaks and in dips. Those at the Fermi level are averaged over about 0.1 eV, so beside a steep edge they take in its tail.", "The rest of the states lies in shells that aren't named, such as most elements' outer s, or in no orbital, as between the atoms. Most metals' empty p shells aren't projected on, so their neighbours' counts and shares take in part of that weight.", "These states are calculated without spin–orbit coupling, which would split Au 5d."], "values": {"filled_shells": {"Ni 3d": {"electrons_per_atom": 9.0, "centre_eV": -2.44, "lower_mark_eV": -4.1, "upper_mark_eV": -1.1}, "Au 5d": {"electrons_per_atom": 9.6, "centre_eV": -5.98, "lower_mark_eV": -7.8, "upper_mark_eV": -3.9}, "Al 3p": {"electrons_per_atom": 2.4, "centre_eV": -4.7, "lower_mark_eV": -8.8, "upper_mark_eV": -1.2}}, "states_at_the_fermi_level_per_eV_per_atom": 0.34, "mean_states_per_eV_per_atom_in_ranges_from_the_fermi_level": {"−1.5 to 0 eV": 0.47, "−0.3 to 0 eV": 0.38, "0 to 0.3 eV": 0.31, "0 to 1.5 eV": 0.24}, "shares_at_the_fermi_level_percent": {"Ni 3d": 49, "Al 3p": 33, "Au 5d": 2, "the rest": 16}, "states_at_the_fermi_level_per_eV_per_atom_of_its_element": {"Ni 3d": 0.41, "Au 5d": 0.067, "Al 3p": 0.22}}, "structure": {"cell": {"a": 2.888, "c": 15.096}, "sites": [["Ni", "2g", 0, 0, 0.2177], ["Ni", "2g", 0, 0, 0.4067], ["Au", "1a", 0, 0, 0], ["Al", "1d", 0.5, 0.5, 0.5], ["Al", "2h", 0.5, 0.5, 0.1254], ["Al", "2h", 0.5, 0.5, 0.3127]], "relaxed_in": "r²SCAN", "starting_structure": "a calculated one from the Alexandria database"}, "ground_state": {"method": "r²SCAN", "program": "our DFT code", "energy_above_hull_meV_per_atom": 30, "magnetic_order": "none"}, "notes_on_the_results": {"notes": ["Within 1.5 eV of the Fermi level the density of states, per eV and atom and averaged over about 0.1 eV, is highest (0.72) at −0.70 eV. It stays above half of that from −1.03 to −0.12 eV. Within 1.5 eV of the Fermi level it is lowest (0.18) at the upper end of that range."]}, "run_times": {"this_property": ["Our DFT code, r²SCAN single point with density of states (10 atoms, 432 k-points, 2,645-point k-mesh for the density of states): 16 s on 16 vCPUs (AMD EPYC)."]}}